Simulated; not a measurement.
{"formula": "KPrCr2O8", "space_group": "P-3m1", "property": "band gap", "method": {"name": "HSE06, without phonons or spin–orbit coupling", "program": "our DFT code", "known_error": "We have no test on chromates, and in our tests on 35 oxides of other early transition metals with wide gaps, HSE06 lay 1.0 eV above the measured edge of absorption on average."}, "notes": ["The chromate ion also absorbs light below this gap, by an excitation within the ion, so the gap is no edge of absorption.", "Real 4f levels can lie within the gap, and absorb light below it.", "The remaining notes are on the crystal's structure and ground state.", "Pr is calculated as trivalent, with its 4f electrons held in the core, so their moment and levels are left out. Its PAW file is pslibrary's, regenerated with an added f projector that was set by agreement with VASP.", "Pr's filled 4f level can really lie above the anions' bands, and narrow the gap greatly. Pr₂O₃'s measured optical gap is 3.9 eV (quoted by Boust et al., arXiv:2110.00400), while in our test HSE06 gave 5.3 with Pr's 4f shell frozen."], "values": {"band_gap_eV": 4.1, "gap_type": "direct", "valence_top_at": "Γ", "conduction_bottom_at": "Γ", "least_direct_gap_eV": 4.1}, "structure": {"cell": {"a": 5.81, "c": 7.614}, "sites": [["K", "1a", 0, 0, 0], ["Pr", "1b", 0, 0, 0.5], ["Cr", "2d", "1/3", "2/3", 0.2238], ["O", "2d", "1/3", "2/3", 0.0149], ["O", "6i", 0.1782, 0.8218, 0.2963]], "relaxed_in": "r²SCAN", "starting_structure": "a calculated one from the Alexandria database"}, "ground_state": {"method": "r²SCAN", "program": "our DFT code", "energy_above_hull_meV_per_atom": 22, "band_gap_eV": 3.01, "magnetic_order_without_4f_moments": "none"}, "run_times": {"this_property": ["Our DFT code, HSE06 single point with band energies (12 atoms, 36 k-points, bands at 3 k-points): 78 s on 16 vCPUs (Intel Xeon)."]}}